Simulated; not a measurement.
{"material": "amorphous Zn₇₀Mg₂₅In₅ oxide", "family": "amorphous oxide semiconductors", "design": {"base": "Zn", "second": "In", "second_percent": 5, "third": "Mg", "third_percent": 25, "fourth": null, "fourth_percent": 0}, "nominal_atomic_percent": {"In": 2.47, "Mg": 12.35, "O": 50.62, "Zn": 34.57}, "method": "One cell of this glass, which learned potentials quenched from the melt and DFT then relaxed. One cell's values scatter about the glass's. Springs kept the hot anions from pairing. So fast a quench leaves more disorder than a real glass has, and the composition may really crystallise or unmix. VASP then calculated the cells in r²SCAN+rVV10 at one k-point, without spin. A cell counts as relaxed if no force is over 0.15 eV/Å. A learned potential proposes how the ions follow a strain or a field, and directions in which it slides are pinned. That can leave one cell's modulus a fifth too high. The moduli are Voigt's averages, an upper bound. Neighbours are counted within 1.32 times the cation's usual distance to its three nearest anions, and their means are over the cations. The mean bond length averages each kind of bond's median. The formation energy is from the elements' crystals and molecules, whose runs had their own cutoff and k-meshes, with no correction. The electrons' responses are plain r²SCAN's. The spectrum is of independent electrons on a finer mesh, with the empty bands raised by HSE06's shift. Tauc's line is fitted where α is 30,000 to 200,000 per cm, and no gap is given where it ends well below the cells' lowest transitions. The index is at 633 nm, from ε∞ in a finite field, with that spectrum's dispersion.", "check_against_measurements": {"summary": "Against measurements on dense films and bulk glasses of oxides and oxynitrides, this method's mean error, and its root-mean-square error in a change, were: density 1% low and 5% (45 cases); Young's modulus 18% low and 21% (29 cases); index 1% high and 3% (34 cases); dielectric constant κ 3% low and 37% (76 cases); Tauc gap 13% low and 23% (31 cases, and 1 with no value). Over amorphous materials of all sorts, they were 1% high and 2% for 50 bond lengths, and 1% high and 13% for 53 coordination numbers. No formation energy or thermal conductivity was compared.", "properties": {"density": {"bar": "met", "least_change_taken_as_resolved": "12%"}, "Young's modulus": {"bar": "missed, with an error in a change of 21% (23% among films), against a bar of 11% and 64% for predicting no change", "least_change_taken_as_resolved": "26%"}, "refractive index": {"bar": "missed, with an error in a change of 4.1% among films, against a bar of 3.5% and 19% for predicting no change", "least_change_taken_as_resolved": "7%"}, "dielectric constant κ": {"bar": "missed, with an error in a change of 37% (45% among films), against a bar of 15% and 90% for predicting no change", "least_change_taken_as_resolved": "57%"}, "mean bond length": {"bar": "missed, with an error in a change of 2.7% among films, against a bar of 2% and 22% for predicting no change", "least_change_taken_as_resolved": "4%"}, "mean coordination number": {"bar": "missed, with an error in a change of 13% (15% among films), against a bar of 10% and 69% for predicting no change", "least_change_taken_as_resolved": "17%"}}}, "atoms_in_the_cell": {"In": 2, "Mg": 12, "O": 49, "Zn": 34}, "density_g_per_cm3": 5.008, "youngs_modulus_gpa": 93.907, "mean_coordination": 4.083, "mean_bond_length_angstrom": 1.986, "formation_energy_ev_per_atom": -1.855, "bulk_modulus_gpa": 102.245, "shear_modulus_gpa": 34.86, "failures": [], "structure_from_the_learned_potential": {"cubic_cell_side_angstrom": 10.585, "positions_angstrom": {"In": [[0.52, 9.257, 0.243], [0.532, 1.563, 9.189]], "Mg": [[2.541, 3.49, 5.66], [10.047, 6.746, 9.039], [3.868, 9.206, 1.658], [7.631, 3.973, 5.758], [2.47, 4.041, 9.049], [1.533, 0.698, 2.498], [8.077, 1.812, 0.016], [3.848, 0.252, 4.425], [2.255, 6.681, 0.674], [5.246, 2.79, 9.863], [7.804, 9.625, 1.898], [0.298, 1.28, 5.777]], "O": [[8.616, 5.621, 2.15], [2.476, 8.61, 0.131], [5.747, 4.448, 8.984], [5.313, 6.727, 6.763], [3.347, 1.678, 5.817], [7.937, 1.017, 1.785], [6.055, 6.759, 4.039], [7.4, 9.342, 10.532], [5.88, 8.972, 2.306], [0.573, 3.586, 9.057], [5.203, 1.482, 3.68], [1.148, 0.661, 0.452], [0.203, 6.055, 7.304], [6.151, 6.055, 0.937], [4.609, 0.27, 0.766], [10.407, 8.778, 5.872], [0.091, 0.701, 3.8], [7.371, 9.148, 7.53], [8.312, 2.82, 4.258], [3.359, 2.288, 9.278], [6.612, 1.518, 9.358], [8.029, 9.693, 4.209], [2.497, 8.113, 7.602], [0.006, 3.54, 2.436], [0.25, 6.36, 0.359], [5.246, 7.652, 9.497], [2.99, 4.583, 7.225], [0.581, 3.272, 5.661], [9.217, 0.893, 9.338], [2.676, 9.838, 3.184], [5.688, 4.216, 5.59], [6.514, 1.392, 6.379], [2.729, 2.188, 2.097], [3.297, 4.212, 3.909], [8.072, 6.56, 9.067], [2.962, 6.822, 5.173], [1.308, 0.586, 7.5], [0.338, 7.387, 3.693], [3.064, 5.212, 10.408], [4.454, 10.239, 8.362], [9.741, 8.994, 1.797], [8.903, 5.459, 5.133], [4.908, 9.517, 5.413], [8.447, 3.639, 7.492], [8.451, 3.735, 0.052], [9.13, 0.816, 6.428], [10.318, 8.721, 8.993], [5.692, 3.1, 1.263], [3.363, 7.226, 2.203]], "Zn": [[4.941, 4.91, 7.313], [4.01, 8.082, 6.303], [8.678, 9.514, 6.198], [9.945, 4.015, 4.274], [2.109, 6.298, 6.913], [9.955, 7.02, 2.052], [0.92, 9.217, 7.43], [4.409, 3.075, 2.731], [3.268, 1.053, 7.687], [6.998, 7.479, 10.541], [3.081, 1.367, 0.364], [2.264, 7.851, 3.686], [6.235, 8.792, 4.217], [4.804, 5.818, 10.09], [6.604, 7.38, 7.947], [5.242, 7.017, 2.289], [8.574, 9.662, 9.028], [3.61, 8.602, 9.112], [5.178, 2.388, 5.437], [7.714, 4.623, 8.997], [10.349, 4.117, 7.322], [7.949, 1.718, 7.797], [9.321, 1.824, 2.867], [4.548, 5.695, 4.784], [5.961, 1.14, 1.941], [5.825, 10.286, 6.989], [10.253, 6.841, 5.536], [5.804, 10.362, 9.859], [10.161, 9.34, 3.855], [1.836, 3.76, 2.77], [9.993, 4.588, 0.831], [7.73, 6.046, 3.748], [7.121, 4.452, 1.323], [7.794, 1.045, 4.919]]}}, "structure_relaxed_by_dft": {"cubic_cell_side_angstrom": 10.537, "positions_angstrom": {"In": [[0.486, 9.193, 0.271], [0.543, 1.553, 9.138]], "Mg": [[2.475, 3.513, 5.598], [9.989, 6.749, 8.995], [3.848, 9.149, 1.645], [7.622, 3.876, 5.764], [2.469, 4.036, 9.019], [1.514, 0.705, 2.478], [8.033, 1.807, 0.018], [3.791, 0.292, 4.389], [2.242, 6.636, 0.687], [5.22, 2.765, 9.848], [7.789, 9.56, 1.908], [0.238, 1.35, 5.683]], "O": [[8.592, 5.433, 2.536], [2.443, 8.562, 0.155], [5.715, 4.41, 8.953], [5.226, 6.717, 6.781], [3.304, 1.714, 5.761], [7.928, 0.989, 1.769], [5.918, 6.823, 4.06], [7.405, 9.307, 10.486], [5.855, 8.939, 2.246], [0.553, 3.614, 9.154], [5.215, 1.454, 3.671], [1.123, 0.65, 0.46], [0.228, 6.029, 7.328], [6.262, 5.989, 0.965], [4.584, 0.257, 0.755], [10.365, 8.734, 5.81], [0.074, 0.677, 3.759], [7.324, 9.119, 7.473], [8.255, 2.828, 4.182], [3.316, 2.276, 9.237], [6.57, 1.496, 9.316], [7.972, 9.645, 4.155], [2.468, 8.114, 7.589], [0.052, 3.496, 2.254], [0.247, 6.283, 0.325], [5.221, 7.62, 9.531], [2.963, 4.541, 7.195], [0.519, 3.339, 5.528], [9.184, 0.905, 9.296], [2.646, 9.783, 3.161], [5.695, 4.24, 5.549], [6.48, 1.453, 6.336], [2.753, 2.16, 2.119], [3.296, 4.209, 3.881], [8.034, 6.537, 9.01], [2.901, 6.802, 5.179], [1.28, 0.649, 7.413], [0.343, 7.243, 3.664], [3.08, 5.154, 10.413], [4.425, 10.195, 8.32], [9.67, 8.824, 1.801], [8.823, 5.451, 5.291], [4.844, 9.536, 5.398], [8.43, 3.593, 7.508], [8.45, 3.715, 0.072], [9.061, 0.821, 6.361], [10.279, 8.703, 8.943], [5.731, 3.089, 1.27], [3.375, 7.179, 2.189]], "Zn": [[4.928, 4.877, 7.283], [3.963, 8.093, 6.272], [8.629, 9.47, 6.124], [9.748, 4.207, 3.984], [2.12, 6.287, 6.939], [9.871, 6.796, 2.036], [0.903, 9.227, 7.368], [4.435, 3.082, 2.714], [3.259, 1.057, 7.623], [7.008, 7.453, 10.512], [3.057, 1.346, 0.37], [2.245, 7.798, 3.66], [6.137, 8.83, 4.169], [4.841, 5.759, 10.118], [6.558, 7.357, 7.921], [5.26, 6.965, 2.238], [8.539, 9.632, 8.958], [3.591, 8.563, 9.094], [5.128, 2.426, 5.391], [7.678, 4.596, 8.998], [10.275, 4.132, 7.205], [7.913, 1.688, 7.769], [9.311, 1.848, 2.815], [4.478, 5.687, 4.773], [5.951, 1.109, 1.93], [5.804, 10.295, 6.955], [10.246, 6.789, 5.535], [5.784, 10.277, 9.82], [10.14, 9.24, 3.801], [1.843, 3.759, 2.725], [10.26, 4.32, 0.407], [7.596, 6.115, 4.008], [7.248, 4.394, 1.477], [7.709, 1.048, 4.826]]}}, "run_times": ["melt and quench on the learned potential PET-MAD-S 1.6 (with VASP's single points, to correct its pressure), 6 runs (97 to 104 atoms): 2,363 to 7,709 s each on 16 vCPUs (AMD EPYC, Intel Xeon).", "r²SCAN+rVV10 relaxation in VASP, 6 runs (97 to 104 atoms): 700 to 1,666 s each on 16 vCPUs (AMD EPYC, Intel Xeon).", "r²SCAN response to a field in VASP, 4 runs (97 to 104 atoms): 1,132 to 3,387 s each on 16 vCPUs (AMD EPYC, Intel Xeon).", "r²SCAN+rVV10 force constants in VASP, 4 runs (97 to 104 atoms): 1,187 to 3,414 s each on 16 vCPUs (AMD EPYC, Intel Xeon).", "r²SCAN+rVV10 elastic constants in VASP, 6 runs (97 to 104 atoms): 1,503 to 4,263 s each on 16 vCPUs (AMD EPYC).", "HSE06 levels in VASP, 4 runs (97 to 104 atoms): 190 to 476 s each on 16 vCPUs (AMD EPYC, Intel Xeon).", "r²SCAN optical spectrum in VASP, 4 runs (97 to 104 atoms): 1,197 to 2,146 s each on 16 vCPUs (AMD EPYC, Intel Xeon)."]}